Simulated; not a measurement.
{"formula": "NaPr(SeO4)2", "space_group": "P-1", "property": "point defect", "of": {"defect": "N on O's site", "site": ["O", "2i", 0.2725, 0.7972, 0.9784]}, "method": {"name": "HSE06 supercell at one k-point, with the atoms held where r²SCAN left them after a search in PBEsol, and corrected for its size", "program": "VASP 6.6.1, with our DFT code for the band gap and the permittivities, and pydefect 0.10.1 for the correction"}, "notes": ["A real Pr ion may take a hole itself, and turn tetravalent, so a state or level that has holes on other atoms may not be real.", "The remaining notes are on the crystal's structure and ground state.", "Pr is calculated as trivalent, with its 4f electrons held in the core, so their moment and levels are left out. Its PAW file is pslibrary's, regenerated with an added f projector that was set by agreement with VASP.", "Pr's filled 4f level can really lie above the anions' bands, and narrow the gap greatly.", "The gap in r²SCAN is usually too narrow, unless a real 4f level lies inside it."], "caution": "Some of these results are doubtful; see the notes after them.", "values": {"host_band_gap_eV": 5.78, "stable_charges": [3, 2, 1, 0, -1], "further_charges_may_be_stable": true, "transition_levels": [{"charges": "+3/+2", "above_valence_band_eV": 1.33, "below_conduction_band_eV": 4.45}, {"charges": "+2/+1", "above_valence_band_eV": 1.43, "below_conduction_band_eV": 4.35}, {"charges": "+1/0", "above_valence_band_eV": 3.06, "below_conduction_band_eV": 2.72}, {"charges": "0/-1", "above_valence_band_eV": 3.68, "below_conduction_band_eV": 2.1}]}, "structure": {"cell": {"a": 6.611, "b": 7.158, "c": 7.382, "alpha": 80.85, "beta": 82.91, "gamma": 89.58}, "sites": [["Na", "2i", 0.0723, 0.1915, 0.2171], ["Pr", "2i", 0.3566, 0.694, 0.3009], ["Se", "2i", 0.1339, 0.3146, 0.7162], ["Se", "2i", 0.4274, 0.7856, 0.7883], ["O", "2i", 0.0058, 0.8534, 0.3381], ["O", "2i", 0.0327, 0.5161, 0.2613], ["O", "2i", 0.2575, 0.2443, 0.8932], ["O", "2i", 0.2725, 0.7972, 0.9784], ["O", "2i", 0.2859, 0.7865, 0.6201], ["O", "2i", 0.3213, 0.3871, 0.5481], ["O", "2i", 0.4096, 0.0356, 0.2593], ["O", "2i", 0.4358, 0.4052, 0.1812]], "relaxed_in": "r²SCAN", "starting_structure": "a calculated one from the Materials Project"}, "ground_state": {"method": "r²SCAN", "program": "our DFT code", "energy_above_hull_meV_per_atom": 0, "magnetic_order_without_4f_moments": "none"}, "notes_on_the_results": {"notes": ["Charges from +3 to −1 were calculated, in a supercell of 72 atoms whose images lie 9.7 Å apart. There, at one mean-value k-point, away from Γ, VASP relaxed 20 defect structures with PBEsol, and then, with r²SCAN, the best at each charge that the defect held. A relaxation stops, often at its first step in the second functional, once it is predicted to gain under 4 meV more in the first or 8 meV in the second, and that gain is counted. One that runs out of steps may have up to 50 meV left. The size correction (after Kumagai and Oba) uses a static permittivity of 6.9 to 9.5 by axis. Of three sites it is on the one that is lowest at a charge of −1, by 0.07 and 0.23 eV in PBEsol. Its other charges were started only there, and on another site its levels may differ. Of the eight sites that O has, only three were calculated.", "VASP then ran HSE06 on five of the defect's structures and on the perfect cell, with the atoms held. Those are the states that were stable in r²SCAN or might become so, and the hybrid hasn't tested any other charge. The valence-band top is the perfect cell's highest level, moved by r²SCAN's step from its k-point to the true top, and the gap of 5.8 eV is HSE06's by our DFT code. The 4f electrons of Pr are held in the core, so any band edge, level or trapping that they would bring is left out.", "As the Fermi level rises through the gap, the defect's charge goes from +3 to +2, then +1, then 0, then −1. (+3/+2) lies 1.33 eV above the valence-band top and 4.45 eV below the conduction-band bottom. (+2/+1) lies 1.43 eV above the valence-band top and 4.35 eV below the conduction-band bottom. (+1/0) lies 3.06 eV above the valence-band top and 2.72 eV below the conduction-band bottom. (0/−1) lies 3.68 eV above the valence-band top and 2.10 eV below the conduction-band bottom.", "Counting from the valence-band top, the study from r²SCAN's energies, in the same gap, has (+3/+1) at 1.40 eV; (+1/0) at 2.97 eV; (0/−1) at 3.71 eV.", "At a charge of −1, it has 1 Se at 1.65 Å and 1 Pr at 2.41 Å, where O had 1 Se at 1.65 Å and 1 Pr at 2.51 Å. At a charge of 0, with one unpaired electron and 97% of the atoms' spin on one N and one O, it has 1 O at 1.18 Å, where O had 1 Se at 1.65 Å and 1 Pr at 2.51 Å (of which 1 Pr is now 4.17 Å away and 1 Se is now 3.09 Å away), and lies 2.2 Å off the site, and one O atom has moved 1.9 Å towards the defect's site. At a charge of +1, it has 2 O at 1.23 to 1.28 Å, where O had 1 Se at 1.65 Å and 1 Pr at 2.51 Å (of which 1 Pr is now 4.44 Å away and 1 Se is now 3.00 Å away), and lies 2.3 Å off the site, and one O atom has moved 1.6 Å towards the defect's site. At a charge of +2, with one unpaired electron and 63% of the atoms' spin on one N, it has 1 O at 1.17 Å, where O had 1 Se at 1.65 Å and 1 Pr at 2.51 Å (of which 1 Pr is now 3.93 Å away and 1 Se is now 3.12 Å away), and lies 2.0 Å off the site, and 2 O atoms have moved 2.7 to 3.0 Å off their sites. At a charge of +3, it has 1 O at 1.12 Å, where O had 1 Se at 1.65 Å and 1 Pr at 2.51 Å (of which 1 Pr is now 4.04 Å away and 1 Se is now 3.00 Å away), and lies 2.0 Å off the site, and one O atom has moved 3.2 Å towards the defect's site.", "At a charge of +3, HSE06 leaves a force of 2.9 eV/Å, net of any in the perfect cell, on an atom, so that state might gain up to some tenths of an eV by relaxing.", "No charge more positive than +3 was calculated, though it may reach one, so a level may be missing. At a charge of 0, +1, +2 and +3 it has moved so far that it is really an interstitial beside a vacancy. Only the nearest neighbours are listed, so longer bonds may be left out.", "The charge +2 is stable by only 0.05 eV, which is within this method's error, so it may not be stable at all. HSE06 often makes so wide a gap too narrow, by a few tenths of an eV or, in the widest, by over 2 eV, so levels may lie further from one edge or both than is given, and one just inside the true gap may be missed."], "on_the_method": {"known_error": "Only two deep acceptors' levels were checked, which were 0.06 and 0.13 eV deeper than measured."}}, "run_times": {"this_property": ["Our DFT code, r²SCAN single point (24 atoms, 36 k-points): 24 s on 4 vCPUs (AMD EPYC).", "Our DFT code, HSE06 single point (24 atoms, 16 k-points): 1.8 min on 16 vCPUs (AMD EPYC).", "Our DFT code, r²SCAN single point with band energies (24 atoms, 60 k-points, bands at 4 k-points): 10 s on 16 vCPUs (AMD EPYC).", "Our DFT code, r²SCAN DFPT Γ-point phonons, permittivity and Born charges with their ground state (24 atoms, 36 k-points, 4×4×4 k-mesh for the field's response in a reduced basis): 30 min on 16 vCPUs (AMD EPYC).", "pydefect, finite-size charge corrections, 27 runs: 2 to 4 s each on 4 vCPUs (AMD EPYC), summing to 74 s.", "Its runs, timed or not, include those on the perfect crystal, and the semilocal search for the defect's structures."]}}